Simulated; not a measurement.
{"formula": "AlAs", "space_group": "P6_3mc", "property": "point defect", "of": {"defect": "interstitial Al"}, "method": {"name": "DD-RSH-CAM supercell at one k-point, with the atoms held where r²SCAN left them after a search in PBEsol, and corrected for its size", "program": "VASP 6.6.1, with our DFT code for the band gap and the permittivities, and pydefect 0.10.1 for the correction"}, "notes": ["Charges from +3 to +1 were calculated, in a supercell of 48 atoms whose images lie 10.4 Å apart. There, at one mean-value k-point, away from Γ, VASP relaxed ten defect structures with PBEsol, and then, with r²SCAN, the best at each charge that the defect held. A relaxation stops, often at its first step in the second functional, once it is predicted to gain under 4 meV more in the first or 8 meV in the second, and that gain is counted. One that runs out of steps may have up to 50 meV left. The size correction (after Kumagai and Oba) uses a static permittivity of 10.0 to 10.7 by axis.", "Each charge's spin was chosen at a k-point that splits degenerate levels, and in PBEsol unless another came close there, so a higher one may be the true one. Only the nearest neighbours are listed, so longer bonds may be left out.", "A shallow level's depth isn't the hybrid's own, since the model takes its mass and permittivity from the study in r²SCAN.", "The remaining notes are on the crystal's structure and ground state.", "The gap in r²SCAN is typically 20 to 30% too narrow, by our tests."], "caution": "Some of these results are doubtful; see the notes after them.", "values": {"host_band_gap_eV": 2.54, "stable_charges": [2, 1, 0], "further_charges_may_be_stable": true, "transition_levels": [{"charges": "+2/+1", "above_valence_band_eV": 0.57, "below_conduction_band_eV": 1.97}, {"charges": "+1/0", "above_valence_band_eV": 2.49, "below_conduction_band_eV": 0.04, "kind": "shallow donor"}]}, "structure": {"cell": {"a": 4.007, "c": 6.586}, "sites": [["Al", "2b", "1/3", "2/3", 0], ["As", "2b", "1/3", "2/3", 0.3744]], "relaxed_in": "r²SCAN", "starting_structure": "a calculated one from the Alexandria database"}, "ground_state": {"method": "r²SCAN", "program": "our DFT code", "energy_above_hull_meV_per_atom": 6, "magnetic_order": "none"}, "notes_on_the_results": {"notes": ["VASP then ran DD-RSH-CAM on three of the defect's structures and on the perfect cell, with the atoms held. Those are the states that were stable in r²SCAN or might become so, and the hybrid hasn't tested any other charge. The valence-band top is the perfect cell's highest level, moved by r²SCAN's step from its k-point to the true top, and the gap of 2.5 eV is DD-RSH-CAM's by our DFT code. DD-RSH-CAM's share of exact exchange falls from 100% at short range to 12% at long range, which is the inverse of the crystal's electronic permittivity, and is half way between at 0.4 Å.", "As the Fermi level rises through the gap, the defect's charge goes from +2 to +1, then 0. (+2/+1) lies 0.57 eV above the valence-band top and 1.97 eV below the conduction-band bottom. (+1/0) is shallow: no supercell had that charge, and a hydrogen-like model with a calculated band mass of 0.32 free-electron masses binds it by roughly 0.042 eV. No negative state was found to be stable in the gap.", "Counting from the valence-band top, the study from r²SCAN's energies, in HSE06's gap of 2.4 eV, has (+2/+1) at 0.60 eV; (+1/0) shallow, about 0.042 eV from the conduction-band bottom by a hydrogen-like model. That puts (+2/+1) 1.79 eV below HSE06's conduction-band bottom.", "At a charge of +2, with one unpaired electron and 40% of the atoms' spin on one Al, it has 6 As at 2.58 to 3.10 Å and 3 Al at 2.77 Å. At a charge of +1, it has 6 As at 2.63 to 3.14 Å and 6 Al at 2.71 to 3.17 Å.", "No run was made at a charge of 0, so a deeper state there isn't ruled out. No run was made at a negative charge, since the search stops where PBEsol shows no level of the defect's own for more electrons, so such a state isn't ruled out.", "The remaining notes are on the crystal's structure and ground state.", "The crystal lies 6 meV per atom above another structure of this formula, a measured one (COD 1540257) in space group F-43m."], "on_the_method": {"known_error": "This sort of defect wasn't checked systematically, but donors' levels deeper than 0.1 eV were 0.4 eV from measured ones on average, and anion vacancies' 0.2 eV."}}, "run_times": {"this_property": ["Our DFT code, r²SCAN DFPT permittivity and Born charges with their ground state (4 atoms, 196 k-points, 600-point k-mesh for the density and further k-points of its own for the field's response): 40 s on 4 vCPUs (AMD EPYC).", "Our DFT code, RPA@r²SCAN dielectric matrix at one q-point with its ground state (4 atoms, 2×2×2 k-mesh, 822 empty bands, 150 eV screening cutoff): 12 s on 4 vCPUs (Intel Xeon).", "Our DFT code, DD-RSH-CAM single point (4 atoms, 144 k-points): 12 s on 16 vCPUs (Intel Xeon).", "Our DFT code, DD-RSH-CAM's screened stand-in single point with band energies (4 atoms, 144 k-points, bands at 1 k-point): 15 s on 16 vCPUs (Intel Xeon).", "Our DFT code, r²SCAN single point (4 atoms, 144 k-points): 5 s on 4 vCPUs (Intel Xeon).", "Our DFT code, HSE06 single point with band energies (4 atoms, 144 k-points, bands at 1 k-point): 11 s on 16 vCPUs (Intel Xeon).", "Our DFT code, r²SCAN single point with band energies (4 atoms, 245 k-points, bands at 4 k-points): 6 s on 4 vCPUs (Intel Xeon).", "Our DFT code, r²SCAN DFPT Γ-point phonons, permittivity and Born charges with their ground state (4 atoms, 196 k-points, 600-point k-mesh for the density and further k-points of its own for the field's response): 38 s on 4 vCPUs (AMD EPYC).", "pydefect, finite-size charge corrections, 16 runs: 2 to 4 s each on 4 vCPUs, summing to 52 s.", "Its runs, timed or not, include those on the perfect crystal, and the semilocal search for the defect's structures."]}}